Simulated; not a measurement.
{"formula": "MnSc2S4", "space_group": "C2/m", "property": "lattice thermal conductivity", "of": {"temperature_K": 300}, "method": {"name": "the phonons' Boltzmann equation with three-phonon, four-phonon and isotope scattering but none by spins, and wave-like tunnelling between branches, on forces from r²SCAN", "program": "The DFT code, phono3py 4.13 and FourPhonon 1.3, with our own scripts for the force constants", "known_error": "In our test of r²SCAN near 300 K on 44 crystals that are bonded in three dimensions, it lay typically 13% above single crystals' measured values and 50% above polycrystals', and one in ten was off by a factor of 2. None of those was a metal or a magnet, or held hydrogen."}, "notes": ["The crystal is taken as perfectly ordered, and any mixing of its elements on one kind of site, as in a solid solution, would usually lower the conductivity, and greatly if their masses differ widely.", "The conductivity is a mean over directions, for the perfect lattice as it is at 0 K, whether or not that survives to this temperature.", "The force constants were fitted to the forces in 100 randomly displaced supercells, with Born charges found by perturbation theory with PBEsol+U, on the crystal as relaxed in that, with a U of 3.9 eV on Mn.", "The forces are those of the antiferromagnetic state that was calculated, at 0 K. Heat that the spins carry is left out, and so is their scattering of phonons. That scattering would lower the lattice's part, above all where the spins are disordered. In our test at 300 K, MnF₂, MnO and MnTe, and NiO and Fe₂O₃ with a U, came out at 0.7 to 1.4 times their measured conductivities, but Cr₂O₃ at 3.4 times.", "The strongest bonds set the cubic forces' share, which says little of a loosely held atom.", "The carriers' medians are weighted by the heat that each mode carries, and that of the free path needn't be the product of the other two. These medians follow whichever modes still carry the heat, so more scattering can raise them.", "Branches are counted from the lowest at each wavevector.", "The phonons' mesh has 1,530 wavevectors, and a listed mode's share of the heat is that of all its equivalent wavevectors together. The modes nearest Γ also stand for the longer waves that the mesh misses, so their shares, and those of the lowest frequencies, depend on the mesh.", "Tunnelling between branches is in the conductivity, and is left out of the shares of the heat and of the medians.", "An element's sites are numbered in the order in which the structure lists them.", "The heat capacity and the diffusivity too are the vibrations' alone.", "Wavevectors q are in the reciprocal axes of the conventional cell.", "The remaining notes are on the crystal's structure and ground state.", "A non-collinear magnetic order, of which none was calculated, may be lower.", "r²SCAN can choose the wrong magnetic order, or give one to a crystal that really has none."], "caution": "The crystal's structure or ground state is in some doubt; see the notes after the results.", "structure": {"cell": {"a": 13.565, "b": 3.679, "c": 6.418, "beta": 117.73}, "sites": [["Mn", "2a", 0, 0, 0], ["Sc", "4i", 0.2681, 0, 0.2779], ["S", "4i", 0.1241, 0, 0.4402], ["S", "4i", 0.3662, 0, 0.0175]], "relaxed_in": "r²SCAN", "starting_structure": "a calculated one from the Alexandria database"}, "values": {"conductivity_W_per_m_K": 3.5, "conductivity_by_axis_W_per_m_K": {"a": 2.5, "b": 4.6, "c": 3.3}, "principal_conductivities_W_per_m_K": [2.5, 3.4, 4.6], "isotopically_pure_conductivity_W_per_m_K": 3.5, "conductivity_in_100_nm_grains_W_per_m_K": 2.6, "conductivity_by_axis_within_one_100_nm_grain_W_per_m_K": {"a": 1.7, "b": 3.7, "c": 2.4}, "frequency_below_which_heat_is_carried_in_100_nm_grains_cm-1": {"50%": 85, "90%": 256}, "percent_of_heat_by_the_lowest_three_branches_in_100_nm_grains": 57, "lattice_thermal_diffusivity_mm2_per_s": 1.9, "isochoric_heat_capacity_MJ_per_m3_K": 1.85, "heat_carriers": {"median_free_path_nm": 17, "median_speed_km_per_s": 3.1, "median_lifetime_ps": 5.1, "percent_of_heat_capacity_that_carries_half_the_heat": 1.1}, "frequency_below_which_heat_is_carried_cm-1": {"50%": 66, "90%": 224}, "percent_of_heat_by_frequency_cm-1": {"0 to 50": 38, "50 to 100": 29, "100 to 150": 12, "150 to 200": 9, "200 to 250": 4, "250 to 300": 4, "over 300": 4}, "percent_of_heat_by_branch": {"1": 16, "2": 28, "3": 23, "4": 6, "5": 4, "6": 3, "7 to 21": 19}, "modes_that_carry_the_most_heat": [{"branch": 3, "at": "q = (1/5, 0, 0)", "equivalent_wavevectors": 2, "frequency_cm-1": 33, "speed_km_per_s": 5.9, "lifetime_ps": 48, "percent_of_heat": 3.4}, {"branch": 2, "at": "q = (1/5, 1/17, 0)", "equivalent_wavevectors": 4, "frequency_cm-1": 29, "speed_km_per_s": 3.7, "lifetime_ps": 48, "percent_of_heat": 2.3}, {"branch": 3, "at": "q = (0, 0, 1/9)", "equivalent_wavevectors": 2, "frequency_cm-1": 40, "speed_km_per_s": 6.0, "lifetime_ps": 28, "percent_of_heat": 2.3}, {"branch": 3, "at": "q = (1/5, 0, −1/9)", "equivalent_wavevectors": 2, "frequency_cm-1": 39, "speed_km_per_s": 6.1, "lifetime_ps": 27, "percent_of_heat": 2.2}, {"branch": 3, "at": "q = (0, 1/17, 0)", "equivalent_wavevectors": 2, "frequency_cm-1": 35, "speed_km_per_s": 6.4, "lifetime_ps": 26, "percent_of_heat": 2.2}, {"branch": 2, "at": "q = (0, 1/17, 0)", "equivalent_wavevectors": 2, "frequency_cm-1": 20, "speed_km_per_s": 3.7, "lifetime_ps": 67, "percent_of_heat": 1.8}, {"branch": 2, "at": "q = (1/5, 1/17, −1/9)", "equivalent_wavevectors": 4, "frequency_cm-1": 31, "speed_km_per_s": 3.6, "lifetime_ps": 37, "percent_of_heat": 1.8}, {"branch": 3, "at": "q = (0, 1/17, 1/9)", "equivalent_wavevectors": 4, "frequency_cm-1": 52, "speed_km_per_s": 5.9, "lifetime_ps": 12, "percent_of_heat": 1.6}], "heat_capacity_weighted_anharmonic_linewidth_percent_of_frequency": 2.5, "cubic_forces_at_classical_thermal_displacements_percent_of_harmonic": 18, "four_phonon_percent_of_heat_carrying_phonons_scattering": 8, "tunnelling_percent_of_conductivity": 7}, "ground_state": {"method": "r²SCAN", "program": "dft", "energy_above_hull_meV_per_atom": 35, "magnetic_order": "antiferromagnetic"}, "notes_on_the_results": {"notes": ["The direction of the lowest principal value lies 5° from a.", "The conductivity would be 9% higher without four-phonon scattering, and 1% lower in the relaxation-time approximation.", "Our own correction for the longest sound waves, which phono3py's mesh samples poorly, gives 11% of the conductivity.", "The grains' walls are taken to scatter every phonon. The conductivity in grains includes 0.23 W/(m K) of tunnelling, which was calculated again with the walls' scattering added to the modes' widths. The values by axis within one grain include tunnelling.", "Tunnelling isn't calculated again for the mean values without four-phonon scattering and with one isotope of each element, but is held at 0.23 W/(m K).", "By the fitted force constants, the lowest optical mode at Γ is 85 cm⁻¹, moving the atoms mostly along b, with 76% of its kinetic energy on Mn and 16% on Sc; and the lowest mode of the waves that double the cell, at the zone-boundary point q = (1, 0, 0), is 58 cm⁻¹, moving the atoms mostly along b, with 50% of its kinetic energy on Sc and 50% on S (30% on S1 and 19% on S2). A mode can be low because its atoms are heavy, so these shares needn't show which atom is held most loosely.", "A separate calculation of its harmonic spectrum, by frozen waves, found no imaginary mode at its own wavevectors.", "The remaining notes are on the crystal's structure and ground state.", "The crystal lies 35 meV per atom above another structure of this formula, a measured one (COD 1532031) in space group Fd-3m.", "Without a U, the gap in r²SCAN of a compound with moments on an open d shell can be several times too narrow."]}, "run_times": {"this_property": ["Drawing of randomly displaced supercells: 1 s on 4 vCPUs (Intel Xeon).", "r²SCAN single point, 104 runs (spin-polarised): from 12 s (42 atoms, 10 k-points) to 2.0 min (70 atoms, 2×2×2 k-mesh) on 16 vCPUs, summing to 53 min.", "PBEsol+U single point (14 atoms, 36 k-points, spin-polarised): 16 s on 4 vCPUs (Intel Xeon).", "PBEsol+U single point (14 atoms, 150 k-points, spin-polarised): 7 s on 16 vCPUs (Intel Xeon).", "PBEsol+U relaxation (14 atoms, 36 k-points, spin-polarised, 6 steps): 10 s on 16 vCPUs (AMD EPYC).", "PBEsol+U single point with band energies, 2 runs (14 atoms, 150 k-points, spin-polarised): 14 s (bands at 10 k-points) and 16 s (bands at 65 k-points) on 16 vCPUs (AMD EPYC).", "PBEsol+U DFPT permittivity and Born charges with their ground state (14 atoms, 84 k-points, further k-points of its own for the field's response, spin-polarised): 40 s on 16 vCPUs (AMD EPYC).", "phono3py and FourPhonon, phonon Boltzmann transport with three-phonon scattering and randomly sampled four-phonon processes, after a fit of force constants to given forces (7 atoms, 1,530 three-phonon q-points): 6.6 min on 16 vCPUs (AMD EPYC).", "Together these used 16 vCPU-hours."]}}